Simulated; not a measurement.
{"formula": "EuS", "space_group": "Fm-3m", "property": "sound speeds, the Debye temperature, and rough estimates of the thermal conductivity", "method": {"name": "Christoffel's equation for sound, starting from the crystal as relaxed in PBE", "program": "dft", "run_in": "PBE", "by_quantity": ["Debye temperature, longitudinal speed of sound, transverse speed of sound: PBE, from the elastic constants"], "in_general": "The elastic constants, from strained cells in the ground state's own method, give the speeds and the Debye temperature. Cahill's model gives the conductivity of a glass, and Slack's formula a rough one for the crystal, with no scattering calculated and the anharmonicity guessed from Poisson's ratio. In our test on 51 measured crystals, with r²SCAN's elastic constants, Slack's was typically off by a factor of 2.6, either way. The ground state's own program gives the stresses. Our own scripts fit the elastic constants to them, and apply the published formulas.", "caveats": ["The ground state's runs didn't search the filling of the open d or f shell, so a state of lower energy, perhaps with a gap, may have been missed."]}, "structure": {"cell": {"a": 5.85}, "sites": [["Eu", "4a", 0, 0, 0], ["S", "4b", 0.5, 0.5, 0.5]], "relaxed_in": "PBE", "starting_structure": "a measured one from the Crystallography Open Database"}, "values": {"longitudinal_sound_speed_of_a_polycrystal_in_km/s": 4.13, "shear_sound_speed_of_a_polycrystal_in_km/s": 2.54, "Debye_mean_of_the_sound_speeds_in_km/s": 2.76, "highest_sound_speed_in_any_direction_in_km/s": 4.69, "lowest_sound_speed_in_any_direction_in_km/s": 2.17, "acoustic_impedance_of_a_polycrystal_in_MRayl": 25.2, "Debye_temperature_from_the_elastic_constants_in_K": 280, "least_lattice_thermal_conductivity_at_300_K_by_Cahill's_model_in_W/(m_K)": 0.57, "lattice_thermal_conductivity_at_300_K_by_Slack's_formula_in_W/(m_K)": null}, "notes_on_the_results": {"notes": ["Sound, from the elastic constants by the DFT code's PBE: in a polycrystal 4.13 km/s lengthwise and 2.54 in shear, from a bulk modulus of 51.8 GPa, a shear modulus of 39.2 GPa and a density of 6.10 g/cm³. Its acoustic impedance is 25.2 MRayl.", "The three waves' speeds in km/s are 4.69, 2.17 and 2.17 along a. Over all directions they range from 2.17 to 4.69.", "Debye temperature: 280 K, from a mean speed of 2.76 km/s, which is over the single crystal's directions and weights the slowest waves most.", "Cahill's model gives 0.57 W/(m K) at 300 K for the conductivity that its lattice would have as a glass, which is roughly the least that it could have.", "In PBE it is a metal, whose electrons carry and scatter heat, so Slack's estimate is left out."]}, "run_times": {"this_calculation": ["PBE relaxation in a fixed cell for the elastic constants, 2 runs (2 atoms, 20×20×20 k-mesh, spin-polarised, 1 step): 16 to 20 s each on 16 vCPUs (Intel Xeon).", "PBE relaxation in a fixed cell for the elastic constants (2 atoms, 20×20×20 k-mesh, spin-polarised, 1 step): 28 s on 4 vCPUs (Intel Xeon).", "Together these used 11 vCPU-minutes."]}}